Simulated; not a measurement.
{"formula": "CoSbS", "space_group": "Pbca", "property": "point defect", "of": {"defect": "N on S's site"}, "method": {"name": "r²SCAN supercell at one k-point, searched from several starting structures in PBEsol, corrected for its size, and set against HSE06's band edges", "program": "VASP 6.6.1, with our DFT code for the band edges and the permittivity, and pydefect 0.10.1 for the correction", "known_error": "Twenty-four acceptors' levels were 0.26 eV from measured ones on average, and mostly too deep; formation energies were 0.5 eV off for Schottky and Frenkel pairs, nearly all in halides, and a like calculation of neutral oxygen vacancies was 0.8 eV off."}, "notes": ["Charges from +1 to −1 were calculated, in a supercell of 96 atoms whose images lie 11.8 Å apart. There, at one mean-value k-point, away from Γ, VASP relaxed ten defect structures with PBEsol, and then, with r²SCAN, the best at each charge that the defect held. A relaxation stops, often at its first step in the second functional, once it is predicted to gain under 4 meV more in the first or 8 meV in the second, and that gain is counted. One that runs out of steps may have up to 50 meV left. The size correction (after Kumagai and Oba) uses a static permittivity of 25 to 29 by axis.", "N₂ is taken as no richer than at 1000 K and 1 bar, and all else is at 0 K.", "Only the nearest neighbours are listed, so longer bonds may be left out. HSE06 may make the gap of a non-magnetic compound of Co far too wide, as it does pyrite's by over 1 eV, so levels may lie nearer one edge or both than is given. The edges' error also passes into the formation energies of charged states, and of those with a shallow or localised carrier."], "caution": "Some of these results are doubtful; see the notes after them.", "values": {"host_band_gap_eV": 1.0, "stable_charges": [0, -1], "transition_levels": [{"charges": "0/-1", "above_valence_band_eV": 0.45, "below_conduction_band_eV": 0.54}], "formation_energy_with_fermi_level_at_valence_band_top_eV": {"0": 3.59, "-1": 4.04}, "formation_energy_with_fermi_level_in_mid_gap_eV": 3.55, "growth_for_these_energies": {"favours_the_defect": "most", "chemical_potentials_from_elements_at_0_K_eV": {"N": -1.03, "S": -0.52}, "in_equilibrium_with": ["the phases into which the crystal would decompose, in its place", "N₂ gas at 1000 K and 1 bar", "elemental Sb", "solid Co₃S₄ from the Materials Project", "solid CoSb₃ from the Materials Project"]}, "unpaired_electrons": {"0": 1, "-1": 0}, "capture_of_a_carrier": {"charge_before": 0, "captures": "electron", "zero_phonon_line_eV": 0.54, "relaxation_energy_eV": 0.31, "mean_phonon_energy_meV": 31, "huang_rhys_factor": 10.0, "classical_barrier_to_nonradiative_capture_eV": 0.04, "emission_peak_if_radiative_eV": null, "emission_width_at_300_K_eV": null}}, "structure": {"cell": {"a": 5.845, "b": 5.924, "c": 11.669}, "sites": [["Co", "8c", 0.0152, 0.1801, 0.1401], ["Sb", "8c", 0.1297, 0.1916, 0.9305], ["S", "8c", 0.1254, 0.5563, 0.1859]], "relaxed_in": "r²SCAN", "starting_structure": "a calculated one from the Materials Project"}, "ground_state": {"method": "r²SCAN", "program": "our DFT code", "energy_above_hull_meV_per_atom": 50, "magnetic_order": "none"}, "notes_on_the_results": {"notes": ["Aligned by the mean electrostatic potential, HSE06's valence-band top lies 0.30 eV below r²SCAN's, and its conduction-band bottom 0.23 eV above r²SCAN's, whose gap is 0.47 eV with the supercell's settings. These values leave out spin–orbit coupling, which hardly changes the ground state's gap. Unless it is said below, a deep level stays put while those edges move, so its depth changes by that edge's shift.", "At a charge of −1, it has 3 Co at 2.08 to 2.58 Å and 1 Sb at 2.11 Å, where S had 3 Co at 2.29 to 2.38 Å and 1 Sb at 2.51 Å. At a charge of 0, with one unpaired electron and 63% of the atoms' spin on two Co and one N, it has 2 Co at 1.94 to 1.96 Å and 1 Sb at 2.15 Å, where S had 3 Co at 2.29 to 2.38 Å and 1 Sb at 2.51 Å (of which 1 Co is now 3.03 Å away), and lies 0.5 Å off the site.", "These energies put the crystal 43 meV per atom above its competing phases of other formulas, so it is taken as level with them, which narrows the chemical potentials' range or fixes them.", "At a charge of 0 the defect can capture an electron from the conduction-band bottom, which frees 0.54 eV. The atoms then move, by 2.2 amu^½ Å in mass-weighted distance, and give 0.31 eV to phonons, so the emission peaks at 0.23 eV. By the forces that set off that motion, the phonons' mean energy is 31 meV, and so the Huang–Rhys factor is 10.0. That makes the band 0.23 eV wide at half its height in the cold, and 0.32 eV at 300 K. The two states' parabolas cross 0.04 eV up, which is the classical barrier to capture without light. Any error in HSE06's gap passes into these energies. Stiff modes rule the phonons' mean energy, so the Huang–Rhys factor is a lower bound. By these energies so much of what the capture frees goes to phonons that it would hardly give light, so its peak and width are only for information. In our tests in GaN, this method's emission peaks were 0.15 to 0.9 eV too low.", "With the Fermi level at the valence-band top, the formation energy is 6.51 eV at a charge of +1. By these runs that charge is never stable, and in a larger cell the defect may not keep it.", "The remaining notes are on the crystal's structure and ground state.", "The crystal lies 50 meV per atom above another structure of this formula, a measured one (COD 9004094) in space group Pbca too but with its atoms arranged differently.", "In r²SCAN, a gap as narrow as this crystal's is often half the real one, or less."]}, "run_times": {"this_property": ["Our DFT code, r²SCAN single point (24 atoms, 24 k-points): 30 s on 4 vCPUs (Intel Xeon).", "Our DFT code, HSE06 single point with band energies (24 atoms, 75 k-points, bands at 8 k-points): 9.8 min on 32 vCPUs (Intel Xeon).", "Our DFT code, HSE06 single point (24 atoms, 75 k-points): 4.2 min on 32 vCPUs (Intel Xeon).", "Our DFT code, r²SCAN single point with band energies (24 atoms, 75 k-points, bands at 4 k-points): 44 s on 4 vCPUs (Intel Xeon).", "Our DFT code, r²SCAN DFPT Γ-point phonons, permittivity and Born charges with their ground state (24 atoms, 100 k-points, further k-points of its own for the field's response): 8.1 min on 16 vCPUs (Intel Xeon).", "pydefect, finite-size charge corrections, 11 runs: 2 to 4 s each on 4 vCPUs, summing to 28 s.", "Its runs, timed or not, include those on the perfect crystal, and any on an element, but not those behind its hull of competing phases."]}}